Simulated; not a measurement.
{"formula": "Au6Sn2Ge", "space_group": "C2/m", "property": "optical response and colour of a metal", "method": {"name": "r²SCAN", "program": "dft", "known_error": "In our tests on 21 metals, its reflectance near 633 nm missed the measured one by 4 percentage points in the median, but by 19 to 28 in copper, TiN and AuAl₂, and in an earlier test by 38 in VN."}, "notes": ["The spectrum is that of independent particles, without local fields or spin–orbit coupling. The free electrons' damping isn't calculated, but taken as 0.1 eV. The transitions between bands are smeared by 0.1 eV, and their lifetimes, which would smooth peaks and dips, are left out.", "A reflectance is a flat surface's at normal incidence, and the colour is that of its mirror reflection in daylight. They and ε are means over polarisations. The film is free-standing and has that mean ε, and the sunlight is AM1.5G. The sphere is far smaller than the wavelength, and a value for a range is a mean over photon energy.", "r²SCAN puts the filled d bands of Au too high, so any transitions from them begin too low, in a true metal by some tenths of an eV.", "The lowest plasmon is taken as the first energy at which ε₁ rises through zero with an ε₂ under 2, or under 5 if that zero is sharp. The strongest peak of energy loss can lie far higher. Over 8 eV ε₁ often grazes zero, so the plasmon can be many eV wide, and another zero could have counted. Its energy hasn't been tested against measurement."], "values": {"unscreened_plasma_energy_of_free_electrons_eV": 5.41, "least_unscreened_plasma_energy_over_polarisations_eV": 5.11, "polarisation_of_plasmon_and_onset": "in the direction in which the crystal conducts best", "lowest_plasmon_eV": 11.22, "interband_onset_eV": null, "reflectance_percent": {"450 nm": 68, "550 nm": 71, "633 nm": 73, "650 nm": 73}, "permittivity_at_633_nm": {"ε1": -18, "ε2": 22}, "interband_ε2": {"0.5 eV": 103, "0.75 eV": 81, "1 eV": 60, "1.25 eV": 42, "1.5 eV": 31, "2 eV": 21, "3 eV": 9.4, "5 eV": 4.9}, "plasmonic_quality_−ε1/ε2_at_633_nm": 0.82, "colour_CIELAB": {"L*": 87, "a*": 1, "b*": 3, "C*": 3}, "sunlight_absorbed_by_an_opaque_piece_percent": 26, "daylight_through_a_10_nm_film_percent": 21, "width_of_hyperbolic_range_eV": 0.0, "absorption_of_a_small_sphere_in_water_um2_per_um3": {"400 to 700 nm": 14, "700 to 1350 nm": 2.9}, "mean_interband_ε2_from_800_to_2500_nm": 61}, "structure": {"cell": {"a": 17.063, "b": 3.73, "c": 6.351, "beta": 110}, "sites": [["Au", "4i", 0.1103, 0, 0.8166], ["Au", "4i", 0.2621, 0, 0.1863], ["Au", "4i", 0.471, 0, 0.6818], ["Sn", "4i", 0.1614, 0, 0.4442], ["Ge", "2a", 0, 0, 0]], "relaxed_in": "r²SCAN", "starting_structure": "a calculated one from the Alexandria database"}, "ground_state": {"method": "r²SCAN", "program": "dft", "energy_above_hull_meV_per_atom": 110, "magnetic_order": "none"}, "notes_on_the_results": {"notes": ["The free electrons' plasma energy is 5.41 eV (5.8 at 24° from c, 5.2 along b and 5.1 at 44° from a). The plasmon is given for light polarised in the direction in which the crystal conducts best. With the transitions between bands, the lowest plasmon lies at 11.22 eV, where that polarisation's ε₁ rises through zero and ε₂, with the free electrons' part, is 1.5.", "For light polarised in the direction in which the crystal conducts best, the ε₂ of the transitions between bands is already over 1 at 0.3 eV, the lowest energy that is looked at, so no onset is given. A clear window, in which it stays under 1 just above the plasmon, is looked for only where the plasmon lies under 5 eV.", "At 633 nm, depending on the polarisation, the reflectance runs from 70 to 76%, a contrast of 6 points.", "The absorption of a small sphere of it in water has no strong, clear peak between 0.5 and 5 eV, but rises to 106 μm² per μm³ by 5 eV. The sphere's plasmon needs ε₁ near −3.5 and a small ε₂."]}, "run_times": {"this_property": ["r²SCAN single point with independent-particle optics (9 atoms, 405 k-points, 135 bands, k·p interpolation between the k-points): 35 s on 16 vCPUs (Intel Xeon)."]}}